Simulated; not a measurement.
{"step": "P2* → 2 P*", "face": "Al₃Sc(111)", "about": "Part of a survey of atoms and small clusters of C, B, Si and P, some with N or O, which a precursor or co-reactant might leave in the thermal atomic layer deposition of Al3Sc on itself. The slab was cut from the crystal at rev-vdW-DF2's lattice (a = 4.094 Å), and is 7.3 Å thick, with its lowest 50% of atoms held and Al and Sc outermost. In rev-vdW-DF2 it had the lowest surface energy of 9 endings of 5 low-index faces that aren't polar, each in its smallest cell, at chemical potentials midway between those of the film's equilibria with its two neighbouring solids. In rev-vdW-DF2's tests of this slab with Cl, CO and an adatom, a finer k-mesh than the energies' moved an energy of adsorption by up to 0.03 eV (2.3%), a wider cell (where the site was the same) by 0.04 eV (2.8%), and more held layers by 0.11 eV (7.6%), where the percentages are of those energies' mean size.", "method": "Plane-wave PAW DFT in our DFT code. rev-vdW-DF2 made the structures and vibrations, from starts that learned potentials proposed, and r²SCAN+rVV10, optB88-vdW and RPBE are single points on those structures. optB88-vdW is close kin to rev-vdW-DF2, so their agreement shows little, and RPBE has no dispersion, so it binds large fragments too weakly. A star marks what is adsorbed. Each fragment is alone in its cell on a clean face, where a film that grows is crowded and rough. Energies are electronic, with no zero-point energy unless they say so. The slab is Al48Sc16, with its lowest 32 atoms held, in a cell of 1.16 nm² by 22.5 Å, with a dipole correction. Its k-mesh is 2×2 shifted for structures and 3×3 shifted for energies, which are extrapolated from a Gaussian smearing of 0.2 eV. Each energy had a search for lower electronic states. rev-vdW-DF2's also tested for a magnet, and the other methods have spin only where it found one. Wavenumbers are with the slab held still, so by the reduced mass the stretch of a bond to one of its atoms is too low, by up to about half where that atom is much the lighter. Reactants and products are each at their lowest found, and apart, from runs that aren't among those timed here. Atoms count as bonded within 1.22 times the sum of their covalent radii plus 0.1 Å, and hollows of different stacking aren't told apart.", "search": "The learned potential PET-MAD began 18 scans and 40 guesses with the bonds half made, and refined the lowest, which it also tried at 24 other places. Another learned potential climbed from 32 copies of the lowest tops. DFT tried 2 of the lowest paths, and a lower one may exist. Moves between sites and conformers are taken to be faster than the step. One calculator jumped between all these structures, which is the likely cause of any warning on its trajectory's energy.", "known_errors": ["Against 15 barriers of small molecules on Ru, Rh, Ir and NiAl, derived from measurements (three are those of functionals that match molecular beams, one of them RPBE), the mean absolute error was 0.41 eV (46% of the mean size) in rev-vdW-DF2, 0.50 (55%) in r²SCAN+rVV10, 0.35 (39%) in optB88-vdW and 0.16 (18%) in RPBE. On average rev-vdW-DF2 put the 7 from the gas 0.56 eV (77%) too low, the 5 splittings on the surface 0.29 eV (31%) too low and the 3 recombinations 0.28 eV (22%) too high. In rev-vdW-DF2, 29 differences between them of over 0.2 eV (0.87 on average) were 58% off, and 86% had the right sign. So rev-vdW-DF2 missed our pass mark (0.2 eV and 25%, with differences under 50% off and 85% right in sign). RPBE met it. Trends between faces are barely tested. No measured case had a halogen, a precursor or a large ligand, or was on Mo or a silicide.", "No measured case had B, Si, P, a bare cluster or a C–C scission, and the error in an energy of formation grows with each atom.", "A random 162 steps were searched again on PET-MAD alone, about three times as hard and from another seed. In rev-vdW-DF2 its top was over 0.1 eV lower (about 14% of a typical barrier) in 24, and that much higher in 11. Only 10 of the lower ones were converged saddles that lead to the products, and those were at most 0.5 eV lower.", "As a test of the program alone, VASP made r²SCAN+rVV10 single points on the same structures for 1099 steps of smaller fragments without spin. Its barriers differed from our DFT code's by a mean 0.004 eV (0.6% of their mean size), and by at most 0.03."], "outcome": "The top is a saddle that was converged on DFT's forces, with a negative curvature along its mode. DFT relaxations from its two sides gave the structures before and after it. Those could stop at 0.05 eV/Å, so either may be a shelf and no true minimum.", "top_above_the_reactants_eV": {"rev-vdW-DF2": 0.43, "r²SCAN+rVV10": 0.52, "optB88-vdW": 0.38, "RPBE": 0.46, "range": "0.14 eV, 31% of their mean size (0.14 eV without RPBE)"}, "reaction_energy_eV": {"rev-vdW-DF2": -0.55, "r²SCAN+rVV10": -0.92, "optB88-vdW": -0.64, "RPBE": -0.54, "range": "0.38 eV, 57% of their mean size (0.37 eV without RPBE)", "signs": "agree"}, "rates": {"about": "By transition-state theory, at kT/h over the highest in free energy of the top and the two sides, with no tunnelling, diffusion or count of equivalent paths. Where two fragments meet, a constant is per site, and is to be multiplied by both coverages. The adsorbate's atoms vibrate harmonically on a rigid slab, with imaginary modes and those under 50 cm⁻¹ raised to that, which understates the entropy of what is loosely bound.", "°C": [200, 300, 400], "forward": {"rev-vdW-DF2_zero_point_change_to_the_top_eV": -0.01, "rev-vdW-DF2_prefactor_over_the_top_at_300_°C_per_s": "3.6e+12", "log10_rate_constant_per_s": {"rev-vdW-DF2": [8.0, 8.8, 9.4], "r²SCAN+rVV10": [7.1, 8.0, 8.7], "optB88-vdW": [8.6, 9.3, 9.8], "RPBE": [7.8, 8.6, 9.2], "range": [1.5, 1.3, 1.1], "range_without_RPBE": [1.5, 1.3, 1.1]}}, "backward": {"rev-vdW-DF2_zero_point_change_to_the_top_eV": -0.01, "rev-vdW-DF2_prefactor_over_the_top_at_300_°C_per_s": "4.1e+12", "log10_rate_constant_per_s": {"rev-vdW-DF2": [2.2, 4.0, 5.3], "r²SCAN+rVV10": [-2.7, 0.0, 1.8], "optB88-vdW": [1.8, 3.7, 5.0], "RPBE": [2.0, 3.9, 5.2], "range": [4.9, 4.0, 3.5], "range_without_RPBE": [4.9, 4.0, 3.5]}}}, "in_rev-vdW-DF2": {"apart": {"P2*": "P to 2 Al and 1 Sc (×2)", "P*": "P to 3 Al and 1 Sc"}, "along_the_path": {"before": {"eV_against_the_top_on_the_structures_mesh": -0.42, "parting_P1–P2_Å": 2.28, "bonded": "P to 2 Al and 1 Sc (×2)"}, "top": {"eV_against_the_top_on_the_structures_mesh": 0.0, "parting_P1–P2_Å": 3.53, "bonded": "P to 3 Al and 1 Sc; P to 2 Al and 1 Sc"}, "after": {"eV_against_the_top_on_the_structures_mesh": -0.22, "parting_P1–P2_Å": 4.2, "bonded": "P to 2 Al and 1 Sc (×2)"}}, "at_the_top": {"bonds_to_the_slab_Å": {"P1–Al(s)": [2.32, 2.74, 2.92], "P1–Sc(s)": [2.46], "P2–Al(s)": [2.37, 2.38], "P2–Sc(s)": [2.51]}, "bader_charge_e": -3.01, "bader_charges_e": {"P1": -1.42, "P2": -1.59}, "work_function_eV": {"clean": 4.43, "with_it": 4.94}, "d_band_centre_of_the_bonded_atoms_when_clean_eV": 1.95, "largest_move_of_a_slab_atom_Å": 0.3, "wavenumbers_cm-1": "55i 197 206 245 297 307", "structure_Å": "P1 0.00 0.00 1.63; P2 1.47 -3.21 1.69; Sc(s) -1.61 0.04 -0.23; Al(s) 1.50 0.07 -0.14; Al(s) -0.11 2.49 0.09; Al(s) -0.20 -2.35 0.23; Sc(s) 1.33 -4.93 -0.14; Al(s) 2.90 -2.42 -0.01"}}, "run_times": ["a search for a fragment's poses with the learned potential PET-MAD (66 atoms): 114 s on 16 vCPUs (AMD EPYC).", "a search for a step's saddles with the learned potential PET-MAD (66 atoms): 315 s on 16 vCPUs (Intel Xeon).", "rev-vdW-DF2 search for a saddle and its ends in our DFT code, with the learned potential PET-MAD choosing the steps (66 atoms): 309 s on 16 vCPUs (Intel Xeon).", "rev-vdW-DF2 relaxation of a slab in our DFT code (64 atoms): 17 s on 16 vCPUs (AMD EPYC).", "rev-vdW-DF2 single point on a slab in our DFT code, with a search for lower electronic states, 3 runs (64 to 66 atoms): 12 to 255 s each on 16 vCPUs (AMD EPYC, Intel Xeon).", "r²SCAN+rVV10 single point on a slab in our DFT code, with a search for lower electronic states, 2 runs (64 to 66 atoms): 55 to 69 s each on 16 vCPUs (AMD EPYC).", "optB88-vdW single point on a slab in our DFT code, with a search for lower electronic states, 2 runs (64 to 66 atoms): 29 to 40 s each on 16 vCPUs (AMD EPYC, Intel Xeon).", "RPBE single point on a slab in our DFT code, with a search for lower electronic states, 2 runs (64 to 66 atoms): 25 to 27 s each on 16 vCPUs (AMD EPYC, Intel Xeon).", "searches for saddles and their ends with a learned potential, and not DFT (66 atoms): 9 s on one shared H100.", "rev-vdW-DF2 force constants of an adsorbate by finite differences in our DFT code (66 atoms): 107 s on 16 vCPUs (Intel Xeon)."]}